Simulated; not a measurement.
{"formula": "Ca2MgSi2O7", "space_group": "P2_1/c", "property": "refractive index and optical absorption", "method": {"name": "r²SCAN by independent particles, moved to HSE06's gap, without excitons, local fields, phonons or spin–orbit coupling", "program": "dft", "known_error": "In our tests on 54 crystals with direct gaps over 1.2 eV, it missed the refractive index measured below the gap by 3% on average, while Abbe numbers were about a quarter too high, and absorption near the edge was often only half the measured."}, "notes": ["The onsets share the error of HSE06's gap. In our tests on 19 crystals other than halides to which it gave over 6 eV, HSE06 missed the measured gap, mostly an edge of absorption, by 0.65 eV on average, and was usually too narrow.", "The remaining notes are on the crystal's structure and ground state.", "The gap in r²SCAN is typically 20 to 30% too narrow, by our tests."], "values": {"refractive_index_at_long_wavelengths": 1.65, "electronic_permittivity": 2.73, "refractive_index_at_589_nm": 1.67, "refractive_index_at_589_nm_by_polarisation": {"nearly perpendicular to the bc plane": 1.66, "along b": 1.67, "at 3° from c": 1.67}, "birefringence_at_long_wavelengths": 0.01, "birefringence_at_589_nm": 0.01, "abbe_number": 66, "onset_of_direct_absorption_at_1_per_μm_eV": 6.97, "onset_above_band_gap_eV": 0.46, "onset_of_direct_absorption_at_10_per_μm_eV": 7.81, "direct_absorption_at_589_nm_per_μm": 0, "efficiency_of_an_ideal_solar_cell_0.5_μm_thick_by_direct_absorption_percent": 0.0}, "measured": ["Measured on Ca2MgSi2O7 (akermanite, P-421m): refractive index 1.65 (at 589 nm, single value).", "Measured on Ca2MgSi2O7 (P-421m): refractive index 1.632 (at 589 nm, in the basal plane).", "Measured on Ca2MgSi2O7 (akermanite, P-421m): refractive index 1.63 (at 589 nm, single value for birefringent crystal).", "Measured on Ca2MgSi2O7 (åkermanite, P-421m): refractive index 1.632 (single crystal, at 589 nm, in the basal plane, synthetic).", "Measured on Ca2MgSi2O7 (akermanite, P-421m): refractive index 1.633 (single crystal, at 589 nm, single listed index).", "Measured on Ca2MgSi2O7 (åkermanite, P-421m): size of the birefringence 0.006.", "Measured on Ca2MgSi2O7 (åkermanite, P-421m): size of the birefringence 0.008 (at 589 nm, approximate value).", "Measured on Ca2MgSi2O7 (akermanite, P-421m): size of the birefringence 0.007 (at 589 nm)."], "structure": {"cell": {"a": 9.122, "b": 7.71, "c": 9.826, "beta": 121.43}, "sites": [["Ca", "4e", 0.0702, 0.2175, 0.026], ["Ca", "4e", 0.4187, 0.5536, 0.6987], ["Mg", "4e", 0.2155, 0.6052, 0.8882], ["Si", "4e", 0.1607, 0.541, 0.2878], ["Si", "4e", 0.3864, 0.2295, 0.4181], ["O", "4e", 0.0045, 0.0619, 0.6404], ["O", "4e", 0.1426, 0.5512, 0.4442], ["O", "4e", 0.179, 0.7287, 0.2243], ["O", "4e", 0.2503, 0.095, 0.2837], ["O", "4e", 0.3404, 0.0705, 0.8408], ["O", "4e", 0.3745, 0.2266, 0.5759], ["O", "4e", 0.432, 0.6856, 0.0671]], "relaxed_in": "r²SCAN", "starting_structure": "a calculated one from the Materials Project"}, "ground_state": {"method": "r²SCAN", "program": "dft", "energy_above_hull_meV_per_atom": 20, "magnetic_order": "none"}, "notes_on_the_results": {"notes": ["Every transition is moved up by 1.05 eV, which makes the least direct gap 6.51 eV, as in HSE06. That is also its band gap.", "The transition across r²SCAN's least direct gap, at Γ, is forbidden or nearly so: its Kane energy 2|p|²/m is under 0.01 eV. The first transition at that point whose mean Kane energy is 1 eV or more lies 0.54 eV higher.", "Direct absorption that is under 1 per μm, but can still matter in a thick piece, begins at the least direct gap of 6.51 eV.", "Some polarisation reaches 1 per μm at 6.88 eV, and at 7.11 eV all of them do, a spread of 0.22 eV. The first polarisation lies at 48° from c and the last at 12° from c, 60° apart.", "Up to 14 eV, the mean ε₂, smoothed, has a peak of 3.2 at 11.2 eV."]}, "run_times": {"this_property": ["HSE06 single point with band energies (48 atoms, 8 k-points, bands at 4 k-points): 55 s on 16 vCPUs (AMD EPYC).", "r²SCAN single point with independent-particle optics, 2 runs (48 atoms, 36 k-points): 25 s (1 k-point for the optics, 125 empty bands) and 15 min (172 empty bands) on 16 vCPUs (AMD EPYC).", "Together these used 4.2 vCPU-hours."]}}